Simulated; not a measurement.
{"material": "amorphous SiO₂/largely crystalline HfO₂ with an oxide layer of 50% Ge and 50% Pm", "family": "dipole layers between amorphous silica and largely crystalline hafnia", "design": {"dopant": "Pm", "codopant": "Ge", "share": 50}, "added_cations_1e14_per_cm2": {"Ge": 3.63, "Pm": 3.63}, "method": "Learned potentials made this structure. NEP89 quenched the two films, and PET-MAD relaxed them, and then, with every mass set to 25 u, melted the middle of the stack at 5000 K, held it at 3200 K for 4.5 ps, cooled it to 1400 K in 9 ps and then to 100 K, and relaxed it. r²SCAN in our DFT code at 500 eV (PAW, Γ point, dipole correction) then relaxed it for up to 12 steps, towards 0.12 eV/Å. Atoms tagged 0 stayed where the potentials put them, and those tagged 2 moved as one body. The undoped stacks' and crystalline oxides' values were calculated beforehand in our DFT code, with the same PAW files. A threshold shift is the vacuum step of a blank, which is the same stack with a layer of HfO₂, less this stack's. The learned potential is poor for open 4f shells, so it melted La in place of Pm, and only the DFT relaxation tells the two apart. There Pm is trivalent, with its 4f electrons held in the core, so their levels are left out of the gap.", "check_against_measurements": "This method missed its check: for six elements, differences between mean shifts were 0.32 V off, where 0.25 was allowed and predicting no change gives 0.44. That supports a large change's direction, and not its size. The other quantities are unchecked. No measured shift was compared for Ge. No measured shift was compared for Pm.", "limits": "There is no silicon channel, gate metal or fixed charge, and the layer was put at the interface by hand. The potentials have no explicit long-range electrostatics. PET-MAD's energies favour large dipoles more than r²SCAN's do, so it probably exaggerates differences between layers. The slab's free faces can set its gap. The melt's height is fixed by an assumed volume for each oxide, which the added thickness mostly repeats.", "note": "This is one small glass. Its step scatters from glass to glass by 0.6 to 1.2 V, depending on the layer, so only the mean of many is a prediction. A state's shares are as our DFT code divides it among the atoms, and another division would give other shares.", "caution": "Some of these results are doubtful; see the notes after them.", "zero_of_the_shifts": "The blank only adds HfO₂ to HfO₂, which should shift nothing, yet its vacuum step lies 0.26 ± 0.05 V from that of the stack with no layer, for an unknown cause. So the zero of these shifts is unsure by about that much, and those from the blank were mostly more negative than the measured ones. This layer's mean shift is negative from the blank and positive from the stack with no layer, so the calculation doesn't show which way it moves a threshold.", "threshold_shift_of_all_cells_V": {"mean": -0.233, "standard_error": 0.072, "cells": 126, "mean_from_the_stack_with_no_layer": 0.036}, "r2SCAN": {"vacuum_step_hafnia_less_silica_eV": -1.546, "slab_gap_eV": 4.319, "highest_filled_state_shares": {"Si": 0.0, "O": 0.95, "Hf": 0.04, "Ge": 0.0, "Pm": 0.01}, "lowest_empty_state_shares": {"Si": 0.0, "O": 0.4, "Hf": 0.58, "Ge": 0.0, "Pm": 0.01}, "threshold_shift_V": -0.233, "largest_force_left_eV_per_angstrom": 0.11, "dopants": {"Ge": {"effective_coordination_number": 4.04, "oxygen_bond_angstrom": 1.773, "share_of_its_oxygens_on_Si": 0.31, "share_of_its_oxygens_on_Hf": 0.56}, "Pm": {"effective_coordination_number": 5.21, "oxygen_bond_angstrom": 2.377, "share_of_its_oxygens_on_Si": 0.33, "share_of_its_oxygens_on_Hf": 0.62}}, "Si_O_Si_bridges": 43, "oxygens_on_one_Si": 11, "O_O_bonds": 0}, "structure_from_the_learned_potentials": {"cell_angstrom": [10.5, 10.5, 29.0], "elements": "Si O O Si O O O O O O O O O O Si O O O O Si O Si O Si O O O Si O O Si O Si Si O O O O O Si O O Si Si Si Si Si O O O O O O Si Si O O O Si Si Si Si O O O O O O Si Si O O O O O Hf O O Hf Hf O O O Hf Hf O Hf O Hf O O Hf O O O O O O O O O O Hf Hf O Hf O Hf Hf Hf O O Hf O O O O O O O O Hf O O O O O O Hf O O Hf O Hf Hf O Hf O Hf Hf Hf O O O O O Ge Ge O O Pm O O O O Ge O O O Ge O O Pm Pm Pm O", "tags": "0110000011001011011111110101001001100110111010111110011011000011000001101222211212122212221112222212212111211111211122111211212112221111222121221111111111111111111111", "positions_angstrom": [[5.218, 5.362, 7.851], [1.948, 6.422, 11.214], [8.173, 3.936, 9.176], [4.324, 3.213, 5.962], [1.137, 1.319, 5.777], [6.629, 0.207, 5.98], [0.399, 10.289, 7.932], [4.559, 6.758, 7.292], [2.414, 4.352, 9.752], [2.435, 1.384, 12.419], [2.836, 3.386, 5.32], [2.194, 7.564, 6.508], [0.675, 8.319, 9.996], [7.838, 1.337, 8.097], [1.583, 3.087, 9.19], [10.174, 5.869, 9.806], [4.456, 1.588, 6.09], [8.811, 9.195, 9.31], [6.996, 10.128, 13.903], [9.072, 1.625, 12.024], [5.342, 5.127, 9.474], [4.578, 9.73, 9.28], [3.934, 0.026, 10.542], [6.562, 6.678, 15.35], [0.028, 6.51, 5.359], [7.592, 8.92, 11.712], [10.154, 7.907, 7.513], [0.449, 6.889, 10.783], [5.563, 3.87, 5.086], [4.366, 4.037, 7.384], [1.374, 2.57, 12.837], [4.326, 9.26, 6.139], [7.028, 4.199, 5.787], [9.583, 4.661, 8.916], [10.078, 6.953, 12.13], [3.38, 8.829, 8.504], [7.637, 2.713, 5.996], [5.912, 8.917, 9.812], [7.976, 2.164, 13.096], [1.472, 2.885, 6.056], [4.223, 2.687, 11.119], [7.448, 6.948, 10.158], [7.564, 8.522, 10.098], [0.607, 7.782, 6.189], [2.613, 4.943, 11.249], [0.201, 0.11, 6.31], [8.27, 9.525, 13.05], [6.49, 4.287, 11.869], [10.468, 2.397, 12.057], [6.249, 8.222, 15.893], [9.332, 0.128, 12.57], [1.792, 2.91, 7.648], [9.182, 0.542, 5.999], [5.332, 3.841, 10.655], [7.668, 2.394, 9.349], [9.522, 5.233, 7.409], [6.147, 2.678, 9.762], [2.066, 1.734, 9.908], [10.381, 8.952, 8.745], [7.81, 1.194, 6.495], [5.103, 0.162, 6.532], [3.623, 8.076, 7.078], [0.022, 3.392, 9.3], [8.458, 1.635, 10.547], [5.194, 0.178, 8.14], [0.514, 9.245, 5.475], [6.644, 5.122, 7.082], [0.252, 3.848, 5.583], [9.777, 5.136, 5.822], [3.232, 1.428, 10.995], [1.877, 4.037, 12.353], [8.309, 4.967, 5.1], [0.048, 10.252, 20.196], [5.394, 8.557, 22.09], [5.395, 5.838, 21.905], [1.897, 7.093, 23.487], [1.896, 5.839, 21.905], [7.234, 4.533, 20.252], [9.239, 5.949, 19.814], [5.392, 1.837, 23.479], [5.069, 10.127, 18.149], [3.642, 0.544, 23.843], [3.628, 9.876, 20.365], [7.143, 9.675, 22.376], [0.144, 4.43, 22.393], [1.891, 3.312, 22.097], [3.441, 10.084, 16.805], [7.141, 2.984, 23.913], [8.891, 1.837, 23.481], [8.894, 3.316, 22.1], [1.189, 2.113, 18.75], [5.046, 3.8, 16.327], [6.929, 9.685, 20.24], [7.143, 8.239, 23.909], [1.887, 0.589, 21.892], [8.898, 5.844, 21.911], [8.891, 0.59, 21.892], [1.896, 8.559, 22.089], [0.615, 3.532, 16.726], [0.142, 2.984, 23.914], [5.392, 0.586, 21.891], [6.117, 3.262, 14.672], [3.644, 4.427, 22.386], [1.949, 0.54, 19.787], [6.961, 1.753, 19.808], [5.57, 5.768, 19.712], [3.645, 8.241, 23.908], [2.177, 4.038, 19.06], [7.405, 3.317, 18.508], [9.332, 4.73, 16.191], [4.758, 8.294, 13.334], [3.703, 4.798, 20.16], [5.395, 7.091, 23.488], [5.865, 4.694, 18.036], [4.814, 7.436, 18.96], [6.011, 2.262, 17.338], [7.141, 0.543, 23.848], [3.647, 5.796, 23.86], [3.064, 8.343, 16.027], [7.366, 6.995, 19.345], [2.462, 1.213, 16.279], [3.645, 9.676, 22.372], [10.443, 7.398, 19.604], [9.131, 2.071, 18.73], [7.145, 5.796, 23.866], [3.525, 1.956, 19.741], [8.895, 8.562, 22.098], [8.626, 4.595, 14.003], [8.624, 0.346, 19.685], [5.394, 3.311, 22.094], [0.152, 5.797, 23.869], [1.891, 1.837, 23.48], [9.899, 0.844, 16.388], [5.133, 0.836, 19.804], [6.511, 8.614, 18.524], [8.949, 4.865, 18.144], [0.146, 9.678, 22.374], [0.139, 0.542, 23.849], [8.897, 7.094, 23.494], [9.212, 6.631, 13.837], [7.144, 4.43, 22.391], [7.984, 9.942, 17.966], [3.642, 2.985, 23.909], [0.149, 8.24, 23.907], [4.186, 5.07, 11.563], [3.326, 3.959, 15.033], [2.177, 2.85, 15.792], [7.206, 3.701, 13.403], [5.245, 5.79, 15.673], [4.94, 0.071, 15.43], [7.562, 0.938, 15.969], [7.989, 6.261, 16.006], [0.131, 6.029, 15.145], [6.999, 6.673, 13.755], [2.016, 5.81, 18.082], [5.52, 9.248, 14.503], [8.999, 8.568, 14.103], [0.318, 4.588, 20.202], [1.084, 2.582, 14.402], [10.424, 2.005, 17.489], [3.238, 3.54, 17.39], [8.272, 3.112, 16.482], [2.163, 7.56, 19.599], [5.72, 6.868, 11.707], [2.545, 6.243, 15.826], [2.116, 9.704, 18.331]]}, "structure_after_r2SCAN": {"cell_angstrom": [10.5, 10.5, 29.0], "elements": "Si O O Si O O O O O O O O O O Si O O O O Si O Si O Si O O O Si O O Si O Si Si O O O O O Si O O Si Si Si Si Si O O O O O O Si Si O O O Si Si Si Si O O O O O O Si Si O O O O O Hf O O Hf Hf O O O Hf Hf O Hf O Hf O O Hf O O O O O O O O O O Hf Hf O Hf O Hf Hf Hf O O Hf O O O O O O O O Hf O O O O O O Hf O O Hf O Hf Hf O Hf O Hf Hf Hf O O O O O Ge Ge O O Pm O O O O Ge O O O Ge O O Pm Pm Pm O", "tags": "0110000011001011011111110101001001100110111010111110011011000011000001101222211212122212221112222212212111211111211122111211212112221111222121221111111111111111111111", "positions_angstrom": [[5.218, 5.362, 7.851], [1.928, 6.437, 11.216], [8.165, 3.935, 9.181], [4.324, 3.213, 5.962], [1.137, 1.319, 5.777], [6.629, 0.207, 5.98], [0.399, 10.289, 7.932], [4.559, 6.758, 7.292], [2.437, 4.377, 9.711], [2.392, 1.396, 12.398], [2.836, 3.386, 5.32], [2.194, 7.564, 6.508], [0.693, 8.331, 9.981], [7.838, 1.337, 8.097], [1.586, 3.108, 9.182], [10.168, 5.876, 9.802], [4.456, 1.588, 6.09], [8.805, 9.171, 9.308], [6.872, 10.188, 13.815], [8.99, 1.614, 12.006], [5.3, 5.178, 9.477], [4.573, 9.727, 9.274], [3.939, 0.038, 10.53], [6.368, 6.72, 15.149], [0.028, 6.51, 5.359], [7.523, 8.894, 11.682], [10.154, 7.907, 7.513], [0.438, 6.91, 10.764], [5.563, 3.87, 5.086], [4.366, 4.037, 7.384], [1.279, 2.559, 12.733], [4.326, 9.26, 6.139], [7.028, 4.199, 5.787], [9.574, 4.664, 8.919], [10.044, 7.024, 12.088], [3.38, 8.829, 8.504], [7.637, 2.713, 5.996], [5.884, 8.861, 9.78], [7.962, 2.168, 13.15], [1.472, 2.885, 6.056], [4.228, 2.678, 11.133], [7.443, 6.914, 10.139], [7.549, 8.488, 10.078], [0.607, 7.782, 6.189], [2.587, 4.957, 11.218], [0.201, 0.11, 6.31], [8.161, 9.548, 13.012], [6.474, 4.272, 11.767], [10.401, 2.347, 11.914], [5.99, 8.249, 15.685], [9.252, 0.113, 12.524], [1.792, 2.91, 7.648], [9.182, 0.542, 5.999], [5.286, 3.847, 10.606], [7.599, 2.411, 9.319], [9.522, 5.233, 7.409], [6.054, 2.729, 9.617], [2.078, 1.758, 9.894], [10.381, 8.952, 8.745], [7.81, 1.194, 6.495], [5.103, 0.162, 6.532], [3.623, 8.076, 7.078], [0.023, 3.404, 9.3], [8.266, 1.646, 10.582], [5.194, 0.178, 8.14], [0.514, 9.245, 5.475], [6.644, 5.122, 7.082], [0.252, 3.848, 5.583], [9.777, 5.136, 5.822], [3.224, 1.43, 10.991], [1.781, 4.022, 12.241], [8.309, 4.967, 5.1], [-0.27, 10.34, 19.926], [5.072, 8.66, 21.824], [5.073, 5.941, 21.64], [1.575, 7.196, 23.222], [1.574, 5.942, 21.64], [6.897, 4.628, 20.016], [8.917, 6.09, 19.572], [5.07, 1.94, 23.213], [4.727, 10.171, 17.89], [3.32, 0.647, 23.578], [3.314, 9.944, 20.101], [6.821, 9.778, 22.11], [-0.178, 4.533, 22.128], [1.569, 3.415, 21.831], [3.151, 10.068, 16.526], [6.818, 3.088, 23.648], [8.569, 1.94, 23.216], [8.571, 3.419, 21.835], [0.881, 2.173, 18.514], [4.779, 3.852, 16.1], [6.6, 9.749, 19.966], [6.821, 8.342, 23.644], [1.565, 0.692, 21.627], [8.576, 5.946, 21.646], [8.568, 0.693, 21.627], [1.574, 8.662, 21.824], [0.326, 3.597, 16.548], [-0.181, 3.087, 23.649], [5.07, 0.689, 21.626], [5.91, 3.2, 14.504], [3.321, 4.53, 22.12], [1.636, 0.588, 19.513], [6.658, 1.824, 19.599], [5.242, 5.852, 19.457], [3.323, 8.344, 23.643], [1.834, 4.13, 18.877], [7.098, 3.393, 18.315], [9.078, 4.783, 16.038], [4.695, 8.361, 13.023], [3.389, 4.877, 19.926], [5.072, 7.194, 23.223], [5.548, 4.746, 17.812], [4.468, 7.509, 18.706], [5.702, 2.299, 17.151], [6.818, 0.646, 23.583], [3.325, 5.899, 23.595], [2.82, 8.325, 15.754], [7.035, 7.078, 19.082], [2.262, 1.287, 16.133], [3.322, 9.779, 22.106], [10.157, 7.497, 19.351], [8.83, 2.148, 18.524], [6.823, 5.899, 23.6], [3.208, 2.015, 19.499], [8.573, 8.665, 21.832], [8.449, 4.647, 13.908], [8.287, 0.417, 19.422], [5.072, 3.414, 21.829], [-0.17, 5.9, 23.603], [1.568, 1.94, 23.215], [9.561, 0.918, 16.163], [4.821, 0.911, 19.523], [6.176, 8.69, 18.23], [8.637, 4.929, 17.969], [-0.177, 9.78, 22.108], [-0.183, 0.646, 23.584], [8.575, 7.197, 23.228], [9.064, 6.683, 13.719], [6.821, 4.533, 22.125], [7.596, 10.081, 17.679], [3.319, 3.088, 23.644], [-0.174, 8.343, 23.642], [4.155, 5.079, 11.564], [3.06, 4.063, 14.848], [1.937, 2.929, 15.663], [7.084, 3.678, 13.32], [5.076, 5.79, 15.434], [4.688, 0.09, 15.189], [7.225, 1.08, 15.763], [7.786, 6.355, 15.846], [-0.042, 6.062, 15.044], [6.848, 6.703, 13.571], [1.725, 5.92, 17.908], [5.342, 9.296, 14.268], [8.852, 8.585, 14.081], [-0.003, 4.681, 19.955], [0.878, 2.603, 14.273], [10.101, 2.067, 17.267], [2.923, 3.655, 17.188], [7.966, 3.192, 16.302], [1.866, 7.685, 19.341], [5.661, 6.85, 11.571], [2.221, 6.24, 15.709], [1.822, 9.704, 18.082]]}, "notes_on_the_results": {"known_limit": "Where our DFT code holds a lanthanide's 4f shell in the core, it uses pslibrary's PAW files with an added f projector. That projector was set by agreement with VASP, so a repeat in VASP isn't wholly independent. "}, "run_times": ["melt and quench of 2 cells with the learned potential PET-MAD, 64 runs (166 atoms): 2,229 to 7,440 s each on 4 vCPUs (AMD EPYC, Intel Xeon).", "r²SCAN relaxation in our DFT code, 127 runs (166 atoms): 146 to 2,264 s each on 16 vCPUs (AMD EPYC, Intel Xeon).", "HSE06 single point in our DFT code, 4 runs (166 atoms): 524 to 1,050 s each on 16 vCPUs (AMD EPYC, Intel Xeon)."]}